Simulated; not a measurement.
{"formula": "Fe5CoGe6", "space_group": "P2/m", "property": "plasma frequency and Fermi velocity", "method": {"name": "r²SCAN", "program": "The DFT code and BoltzTraP2 26.3.1", "known_error": "In our tests on 28 metals, its plasma frequencies missed the measured ones by 13% in the median and were mostly too high, most of all in the magnets Fe and FeSn, at 1.7 and 2.6 times the measured."}, "notes": ["BoltzTraP2 interpolated the bands from 3554 irreducible k-points. The sums over the Fermi surface are at 300 K, without spin–orbit coupling. The plasma frequency is Drude's, unscreened. All electrons are taken to have one mean free path λ, which isn't calculated. Correlations that make electrons heavier are left out.", "These are the figures of the magnetic order that is given, and can change much with that order.", "The remaining notes are on the crystal's structure and ground state.", "r²SCAN puts the magnetic metals Cr, Fe and Co too low in energy beside many of their compounds, so one that has been made can seem unstable, most of all where that element is among its competing phases.", "r²SCAN can give a metal moments that are too large, or that the real one lacks, and can choose the wrong order."], "values": {"plasma_frequency_eV": 2.18, "rms_fermi_velocity_1e5_m_per_s": 2.4, "resistivity_times_mean_free_path_1e-16_ohm_m2": 27.3, "lowest_plasma_frequency_eV": 2.0, "highest_plasma_frequency_eV": 2.35, "resistivity_times_mean_free_path_along_best_axis_1e-16_ohm_m2": 22.8, "resistivity_times_mean_free_path_along_worst_axis_1e-16_ohm_m2": 32.8}, "structure": {"cell": {"a": 5.025, "b": 4.044, "c": 8.543, "beta": 90.81}, "sites": [["Fe", "1a", 0, 0, 0], ["Fe", "1c", 0, 0, 0.5], ["Fe", "1d", 0.5, 0, 0], ["Fe", "2m", 0.2358, 0, 0.7513], ["Co", "1g", 0.5, 0, 0.5], ["Ge", "2m", 0.2597, 0, 0.2565], ["Ge", "2n", 0.2494, 0.5, 0.9143], ["Ge", "2n", 0.2529, 0.5, 0.5795]], "relaxed_in": "r²SCAN", "starting_structure": "a calculated one, made by putting other elements into a structure from the Materials Project or the Crystallography Open Database and relaxing it with the learned potential PET-OMat"}, "ground_state": {"method": "r²SCAN", "program": "dft", "energy_above_hull_meV_per_atom": 77, "magnetic_order": "antiferromagnetic"}, "notes_on_the_results": {"notes": ["The plasma frequency is 2.35 eV at 11° from the normal to the bc plane, 2.20 along b and 2.00 at 11° from c, with a root mean square of 2.18.", "The resistivity times λ is 22.8 × 10⁻¹⁶ Ω m² at 10° from the normal to the bc plane, 28.0 along b and 32.8 at 10° from c, with a harmonic mean of 27.3."]}, "run_times": {"this_property": ["r²SCAN single point with band energies, 23 runs (24 atoms, 240 k-points, spin-polarised): from 66 s (bands at 73 k-points) to 3.2 min (bands at 323 k-points) on 16 vCPUs, summing to 45 min.", "BoltzTraP2, band interpolation and Boltzmann transport, 4 runs (24 atoms, 22 bands): from 4 s (73 irreducible k-points) to 9 s (1,260 irreducible k-points) on 4 vCPUs (Intel Xeon), summing to 22 s.", "BoltzTraP2, band interpolation and Boltzmann transport (24 atoms, 22 bands, 3,554 irreducible k-points): 35 s on 32 vCPUs (Intel Xeon).", "Together these used 12 vCPU-hours."]}}